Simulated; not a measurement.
{"formula": "Mg2PdCuGe2", "space_group": "Ibam", "property": "plasma frequency and Fermi velocity", "method": {"name": "r²SCAN", "program": "The DFT code and BoltzTraP2 26.3.1", "known_error": "In our tests on 28 metals, its plasma frequencies missed the measured ones by 13% in the median and were mostly too high, most of all in the magnets Fe and FeSn, at 1.7 and 2.6 times the measured."}, "notes": ["BoltzTraP2 interpolated the bands from 1173 irreducible k-points. The sums over the Fermi surface are at 300 K, without spin–orbit coupling. The plasma frequency is Drude's, unscreened. All electrons are taken to have one mean free path λ, which isn't calculated. Correlations that make electrons heavier are left out."], "structure": {"cell": {"a": 5.697, "b": 12.497, "c": 5.746}, "sites": [["Mg", "8j", 0.2442, 0.1589, 0], ["Pd", "4a", 0, 0, 0.25], ["Cu", "4b", 0.5, 0, 0.25], ["Ge", "8j", 0.2389, 0.3769, 0]], "relaxed_in": "r²SCAN", "starting_structure": "a calculated one from the Alexandria database"}, "values": {"plasma_frequency_eV": 5.3, "rms_fermi_velocity_1e5_m_per_s": 7.03, "resistivity_times_mean_free_path_1e-16_ohm_m2": 12.8, "lowest_plasma_frequency_eV": 4.89, "highest_plasma_frequency_eV": 5.59, "resistivity_times_mean_free_path_along_best_axis_1e-16_ohm_m2": 11.6, "resistivity_times_mean_free_path_along_worst_axis_1e-16_ohm_m2": 15.8}, "ground_state": {"method": "r²SCAN", "program": "dft", "energy_above_hull_meV_per_atom": 39, "magnetic_order": "none"}, "notes_on_the_results": {"notes": ["The plasma frequency is 5.59 eV along a, 5.40 along c and 4.89 along b, with a root mean square of 5.30. On their own k-mesh, these sums have 0.37 states per eV and atom at the Fermi level.", "The resistivity times λ is 11.6 × 10⁻¹⁶ Ω m² along a, 11.7 along c and 15.8 along b, with a harmonic mean of 12.8."]}, "run_times": {"this_property": ["r²SCAN single point with band energies, 7 runs (12 atoms, 240 k-points): from 8 s (bands at 77 k-points) to 40 s (bands at 1,173 k-points) on 16 vCPUs, summing to 2.5 min.", "BoltzTraP2, band interpolation and Boltzmann transport, 4 runs (12 atoms): from 6 s (5 bands, 77 irreducible k-points) to 14 s (6 bands, 1,173 irreducible k-points) on 4 vCPUs (AMD EPYC), summing to 39 s.", "Together these used 43 vCPU-minutes."]}}